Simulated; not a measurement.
{"formula": "La2CF2", "space_group": "P-3m1", "property": "electronic permittivity and Born charges", "method": {"name": "HSE06 perturbation theory, with the ions held, on the structure from r²SCAN", "program": "dft", "known_error": "In our tests of HSE06 on 19 crystals without moments, the electronic permittivity was typically 2% from the measured one, and at worst 35% too low."}, "notes": ["The indices and the reflectance, at normal incidence, hold well below the gap and above the vibrations, and the polarisability is by Clausius and Mossotti's relation. A single permittivity is a mean over directions, and the single index and the reflectance follow from the mean electronic permittivity. The principal indices are listed lowest first, and the birefringence is their spread.", "Tensors have x along a and y in the plane of a and b, and a Born tensor is that of the atom at its site's listed position, with a row for each direction of the field.", "The structure's stability wasn't tested in HSE06."], "caution": "Some of these results are doubtful; see the notes after them.", "values": {"electronic_permittivity": 6.1, "refractive_index": 2.47, "principal_refractive_indices": [2.064, 2.648, 2.648], "birefringence": 0.585, "reflectance_below_the_gap": 0.179, "electronic_polarisability_Å3_per_formula_unit": 13.7, "electronic_permittivity_tensor": [[7.01, 0, 0], [0, 7.01, 0], [0, 0, 4.26]], "born_charges_e": [{"site": "La", "mean": 3.91, "tensor": [[4.27, 0, 0], [0, 4.27, 0], [0, 0, 3.2]]}, {"site": "C", "mean": -4.15, "tensor": [[-5.22, 0, 0], [0, -5.22, 0], [0, 0, -2.02]]}, {"site": "F", "mean": -1.83, "tensor": [[-1.66, 0, 0], [0, -1.66, 0], [0, 0, -2.19]]}]}, "structure": {"cell": {"a": 3.948, "c": 6.756}, "sites": [["La", "2d", "1/3", "2/3", 0.219], ["C", "1a", 0, 0, 0], ["F", "2d", "1/3", "2/3", 0.6133]], "relaxed_in": "r²SCAN", "starting_structure": "a calculated one from the Open Quantum Materials Database"}, "ground_state": {"method": "r²SCAN", "program": "dft", "energy_above_hull_meV_per_atom": 4, "magnetic_order": "none"}, "notes_on_the_results": {"notes": ["Where the gap without exact exchange is narrow or closed, as it is here, HSE06's electronic permittivity can be far off.", "The remaining notes are on the crystal's structure and ground state.", "At its size, the gap in r²SCAN is typically 20 to 40% too narrow, by our tests, and can be under half the real one."]}, "run_times": {"this_property": ["HSE06 single point (5 atoms, 144 k-points): 13 s on 16 vCPUs (Intel Xeon).", "HSE06 DFPT permittivity and Born charges with their ground state (5 atoms, 144 k-points, further k-points of its own for the field's response): 48 s on 16 vCPUs (AMD EPYC).", "Together these used 16 vCPU-minutes."]}}